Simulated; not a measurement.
{"formula": "Sc3Ag9Zn2", "space_group": "Immm", "property": "relaxed structure and formation energy", "method": {"name": "r²SCAN", "program": "dft", "known_error": "On alloys and other crystals with few anions or none in our tests, it missed measured formation enthalpies by 0.05 eV per atom and volumes by 1.5% on average. Its competing phases and elements may have used any of our builds. Put on one zero, their energies agreed within 0.13 meV per atom in nine of ten, but about one magnetic run in fifty ended in another state."}, "notes": ["The hull is built from a list of measured and predicted phases of these elements, in the same method. Most of those were relaxed by a learned potential and then loosely by DFT, which in a few left the potential's cell as it was.", "In our tests the cohesive energies of 22 transition metals missed by 0.4 eV per atom on average, and a compound carries its elements' errors in proportion.", "The states at the Fermi level are averaged over about 0.1 eV.", "A label such as Sc1 counts that element's sites, in the structure's order.", "The formation energy is relative to hcp Sc (ferromagnetic in r²SCAN, unlike the real metal; the moments lower that metal by about 40 meV per Sc atom), fcc Ag and hcp Zn.", "Our list of phases has no other structure of this formula, so none was compared."], "caution": "Some of these results are doubtful; see the notes after them.", "structure": {"cell": {"a": 3.79, "b": 11.329, "c": 12.042}, "sites": [["Sc", "2a", 0, 0, 0], ["Sc", "4i", 0, 0, 0.2896], ["Ag", "2d", 0.5, 0, 0.5], ["Ag", "8l", 0, 0.2994, 0.1555], ["Ag", "8l", 0, 0.3764, 0.3727], ["Zn", "4h", 0, 0.1721, 0.5]], "relaxed_in": "r²SCAN", "before_relaxation": {"source": "a guess, made by putting other elements into a known structure and scaling its cell", "space_group": "Immm", "cell": {"a": 4.359, "b": 9.082, "c": 13.183}, "sites": [["Sc", "2a", 0, 0, 0], ["Sc", "4i", 0, 0, 0.2977], ["Ag", "2d", 0.5, 0, 0.5], ["Ag", "8l", 0, 0.2846, 0.1237], ["Ag", "8l", 0, 0.3536, 0.3327], ["Zn", "4h", 0, 0.1998, 0.5]]}}, "values": {"formation_energy_eV_per_atom": -0.085, "energy_above_hull_meV_per_atom": 143, "cohesive_energy_eV_per_atom": 3.0, "band_gap_eV": 0.0, "states_at_fermi_level_per_eV_per_atom": 0.6, "unenhanced_sommerfeld_coefficient_mJ_per_K2_per_mol_of_atoms": 1.42, "density_g_per_cm3": 7.94, "volume_Å3_per_atom": 18.46, "magnetic_order": "none", "dimensions_of_bonding": 3, "is_polar": false, "nearest_neighbours_Å": {"Ag–Zn": 2.68, "Ag–Ag": 2.76, "Sc–Ag": 2.81}, "neighbours": {"Sc1": "8 Ag at 2.81 Å and 2 Sc at 3.49 Å", "Sc2": "10 Ag (4 at 3.03, 4 at 3.06 and 2 at 3.16 Å), 2 Zn at 3.20 Å and 1 Sc at 3.49 Å", "Ag1": "4 Zn at 2.72 Å, 4 Ag at 2.94 Å and 4 Sc at 3.16 Å [cuboctahedron]", "Ag2": "2 Zn at 2.68 Å, 6 Ag at 2.76 to 3.17 Å and 2 Sc at 3.03 Å", "Ag3": "5 Ag at 2.76 to 3.07 Å, 1 Zn at 2.78 Å and 4 Sc (2 at 2.81 and 2 at 3.06 Å)", "Zn": "8 Ag (4 at 2.68, 2 at 2.72 and 2 at 2.78 Å) and 2 Sc at 3.20 Å"}, "shortest_distances_of_other_pairs_Å": {"Zn–Zn": 3.79}, "lowest_mixture_of_other_formulas": [{"formula": "ScAg4", "space_group": "I4/m", "share_of_atoms": 0.536, "formation_energy_eV_per_atom": -0.187, "structure_is_from": "the Materials Project"}, {"formula": "Sc2Ag4Zn3", "space_group": "Fmmm", "share_of_atoms": 0.429, "formation_energy_eV_per_atom": -0.276, "structure_is_by_analogy": true}, {"formula": "ScAg2", "space_group": "I4/mmm", "share_of_atoms": 0.036, "formation_energy_eV_per_atom": -0.292, "structure_is_from": "the Materials Project"}], "energy_above_that_mixture_meV_per_atom": 143}, "notes_on_the_results": {"notes": ["DFT reaches this structure both by itself and after a learned potential has taken the relaxation's first steps. No distortion of lower symmetry was looked for, except any that an order of spins or orbitals brings, so the crystal may be unstable against one.", "The crystal's relaxation moved far from the starting structure.", "No lower state came from starting with parallel or opposed spins."]}, "run_times": {"relaxation_and_ground_state": ["The learned potential PET-MAD, first guess at the structure, which DFT may not use (14 atoms): 18 s on 4 vCPUs (AMD EPYC).", "r²SCAN single point, 9 runs (14 atoms): from 11 s (40 k-points, spin-polarised) to 40 s (160 k-points, light settings) on 4 vCPUs, summing to 3.6 min.", "r²SCAN single point, 18 runs: from 9 s (14 atoms, 135 k-points, spin-polarised, light settings) to 69 s (28 atoms, 96 k-points, spin-polarised, light settings) on 16 vCPUs (Intel Xeon), summing to 8.8 min.", "r²SCAN relaxation, 6 runs (14 atoms): from 7 s (81 k-points, 3 steps) to 52 s (324 k-points, 9 steps) on 16 vCPUs (Intel Xeon), summing to 2.8 min.", "r²SCAN single point with band energies (14 atoms, 192 k-points, bands at 135 k-points): 20 s on 16 vCPUs (Intel Xeon).", "Together these used 3.4 vCPU-hours."]}}